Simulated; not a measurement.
{"formula": "K2RuO3(OH)2", "space_group": "P2_12_12_1", "property": "refractive index and optical absorption", "method": {"name": "r²SCAN by independent particles, moved to HSE06's gap, without excitons, local fields, phonons or spin–orbit coupling", "program": "dft", "known_error": "We have no test on magnets, and in our tests on 54 other crystals with direct gaps over 1.2 eV, it missed the refractive index measured below the gap by 3% on average."}, "notes": ["In a magnet one shift for all transitions is crude, and those within an ion's own shell, which colour many such crystals, are missing.", "The onsets share the error of HSE06's gap. In our one test on a magnet of a 4d or 5d metal HSE06's gap was about 2 eV wider than the measured one, and in 44 magnetic insulators of 3d metals it missed by 0.7 eV on average.", "The remaining notes are on the crystal's structure and ground state.", "r²SCAN can choose the wrong magnetic order, or give one to a crystal that really has none."], "caution": "The crystal's structure or ground state is in some doubt; see the notes after the results.", "structure": {"cell": {"a": 6.733, "b": 7.957, "c": 10.454}, "sites": [["K", "4a", 0.0386, 0.2395, 0.1895], ["K", "4a", 0.1328, 0.896, 0.9576], ["Ru", "4a", 0.0933, 0.4372, 0.8803], ["O", "4a", 0.0212, 0.5399, 0.0509], ["O", "4a", 0.1351, 0.238, 0.9442], ["O", "4a", 0.1453, 0.9896, 0.6778], ["O", "4a", 0.1728, 0.3431, 0.7057], ["O", "4a", 0.2024, 0.4253, 0.3705], ["H", "4a", 0.1434, 0.5736, 0.0949], ["H", "4a", 0.1514, 0.222, 0.7079]], "relaxed_in": "r²SCAN", "starting_structure": "a measured one from the Crystallography Open Database"}, "values": {"refractive_index_at_long_wavelengths": 1.82, "electronic_permittivity": 3.32, "refractive_index_at_589_nm": 1.88, "refractive_index_at_589_nm_by_polarisation": {"along a": 1.93, "along b": 1.91, "along c": 1.79}, "birefringence_at_long_wavelengths": 0.126, "birefringence_at_589_nm": 0.143, "abbe_number": 19, "onset_of_direct_absorption_at_1_per_μm_eV": 3.08, "onset_above_band_gap_eV": 0.04, "onset_of_direct_absorption_at_10_per_μm_eV": 4.22, "direct_absorption_at_589_nm_per_μm": 0, "efficiency_of_an_ideal_solar_cell_0.5_μm_thick_by_direct_absorption_percent": 1.8}, "ground_state": {"method": "r²SCAN", "program": "dft", "energy_above_hull_meV_per_atom": 0, "magnetic_order": "antiferromagnetic"}, "notes_on_the_results": {"notes": ["Every transition is moved up by 1.47 eV, which makes the least direct gap 3.06 eV, as in HSE06. The band gap in HSE06 is 3.04 eV, and without phonons nothing is absorbed between the two.", "The transition across r²SCAN's least direct gap, at Γ, is forbidden or nearly so: its Kane energy 2|p|²/m is under 0.01 eV. No transition at that point up to 3.0 eV higher has a mean Kane energy of 1 eV.", "The polarisations' onsets lie close together: their spread, from where one reaches 1 per μm to where all do, is 0.03 eV.", "Up to 10 eV, the mean ε₂, smoothed, has peaks of 4.2 at 4.3 eV, 9.0 at 7.1 eV and 3.1 at 9.0 eV.", "Sunlight (AM1.5G) offers 1.7 mA/cm² above the band gap of 3.04 eV, of which a film 500 nm thick on a mirror, with no reflection at its front, absorbs 0.7. With only the radiative loss of a perfect absorber with that gap, a film's efficiency would be 1.8%.", "The remaining notes are on the crystal's structure and ground state.", "Without a U, the gap in r²SCAN of a compound with moments on an open d shell can be several times too narrow.", "The ground state leaves out spin–orbit coupling, which is strong on Ru, and can change or remove the moments, and with them the order and any gap."]}, "run_times": {"this_property": ["HSE06 single point with band energies (40 atoms, 18 k-points, bands at 7 k-points, spin-polarised): 2.5 min on 32 vCPUs (AMD EPYC).", "r²SCAN single point with independent-particle optics, 2 runs (40 atoms, 72 k-points, spin-polarised): 2.5 min (1 k-point for the optics, 77 empty bands) and 32 min (140 empty bands) on 16 vCPUs (AMD EPYC).", "Together these used 10 vCPU-hours."]}}